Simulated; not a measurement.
{"formula": "ScTi5Fe6", "space_group": "Immm", "property": "Bader charges", "method": {"name": "r²SCAN, with Bader's analysis of the density", "program": "our DFT code", "known_error": "In our tests on over 100 crystals, our DFT code's and VASP's mean charges of an element differed by 0.01 e in the median, and by about 0.3 e at most, in perchlorates, where our DFT code's match a calculation with all the electrons."}, "notes": ["A Bader charge is not an oxidation state: in a salt it's usually smaller, and in an alloy it also counts how the atoms share the space.", "Our own script averages the atoms' charges, and gives any maximum of the density on a bond between two like atoms of a non-metal or metalloid to those atoms.", "Electrons between the atoms, as in an electride, count as an atom's unless the density has a maximum there.", "The remaining notes are on the crystal's structure and ground state.", "r²SCAN puts the magnetic metals Cr, Fe and Co too low in energy beside many of their compounds, so one that has been made can seem unstable, most of all where that element is among its competing phases."], "values": {"mean_charges_e": {"Sc": 1.39, "Ti": 1.29, "Fe": -1.31}, "mean_basin_volumes_Å3": {"Sc": 9.5, "Ti": 9.6, "Fe": 16.4}}, "structure": {"cell": {"a": 4.188, "b": 5.929, "c": 12.562}, "sites": [["Sc", "2a", 0, 0, 0], ["Ti", "2d", 0.5, 0, 0.5], ["Ti", "4i", 0, 0, 0.3339], ["Ti", "4j", 0.5, 0, 0.1683], ["Fe", "4h", 0, 0.2405, 0.5], ["Fe", "8l", 0, 0.2546, 0.1702]], "relaxed_in": "r²SCAN", "starting_structure": "a calculated one from the Alexandria database"}, "ground_state": {"method": "r²SCAN", "program": "our DFT code", "energy_above_hull_meV_per_atom": 55, "magnetic_order": "none"}, "run_times": {"this_property": ["Our DFT code, r²SCAN single point with Bader charges (12 atoms, 560 k-points): 31 s on 4 vCPUs (AMD EPYC)."]}}